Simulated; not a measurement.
{"formula": "Zr4AuSnC2", "space_group": "P-6m2", "property": "optical response and colour of a metal", "method": {"name": "r²SCAN", "program": "dft", "known_error": "In our tests on 21 metals, its reflectance near 633 nm missed the measured one by 4 percentage points in the median, but by 19 to 28 in copper, TiN and AuAl₂, and in an earlier test by 38 in VN."}, "notes": ["The spectrum is that of independent particles, without local fields or spin–orbit coupling. The free electrons' damping isn't calculated, but taken as 0.1 eV. The transitions between bands are smeared by 0.1 eV, and their lifetimes, which would smooth peaks and dips, are left out.", "A reflectance is a flat surface's at normal incidence, and the colour is that of its mirror reflection in daylight. They and ε are means over polarisations. The film is free-standing and has that mean ε, and the sunlight is AM1.5G. The sphere is far smaller than the wavelength, and a value for a range is a mean over photon energy. The dip is the lowest clear local minimum from 390 to 750 nm, and its place is only rough.", "These are the figures of the magnetic order that is given, and can change much with that order. The plasma energy and colour can be far off if the moments are false.", "The lowest plasmon is taken as the first energy at which ε₁ rises through zero with an ε₂ under 2, or under 5 if that zero is sharp. The strongest peak of energy loss can lie far higher. Over 8 eV ε₁ often grazes zero, so the plasmon can be many eV wide, and another zero could have counted. Its energy hasn't been tested against measurement."], "caution": "The crystal's structure or ground state is in some doubt; see the notes after the results.", "values": {"unscreened_plasma_energy_of_free_electrons_eV": 3.67, "least_unscreened_plasma_energy_over_polarisations_eV": 2.42, "polarisation_of_plasmon_and_onset": "across c", "lowest_plasmon_eV": 15.74, "interband_onset_eV": null, "reflectance_percent": {"450 nm": 46, "550 nm": 51, "633 nm": 44, "650 nm": 43}, "permittivity_at_633_nm": {"ε1": 7.0, "ε2": 15}, "dip_in_reflectance": {"wavelength_nm": 660, "reflectance_percent": 43}, "interband_ε2": {"0.5 eV": 53, "0.75 eV": 31, "1 eV": 39, "1.25 eV": 26, "1.5 eV": 16, "2 eV": 16, "3 eV": 13, "5 eV": 10}, "colour_CIELAB": {"L*": 75, "a*": -4, "b*": 3, "C*": 5}, "sunlight_absorbed_by_an_opaque_piece_percent": 46, "daylight_through_a_10_nm_film_percent": 25, "width_of_hyperbolic_range_eV": 0.0, "absorption_of_a_small_sphere_in_water_um2_per_um3": {"400 to 700 nm": 15, "700 to 1350 nm": 6.7}, "mean_interband_ε2_from_800_to_2500_nm": 31}, "structure": {"cell": {"a": 3.358, "c": 14.385}, "sites": [["Zr", "2g", 0, 0, 0.3314], ["Zr", "2h", "1/3", "2/3", 0.1554], ["Au", "1a", 0, 0, 0], ["Sn", "1d", "1/3", "2/3", 0.5], ["C", "2i", "2/3", "1/3", 0.2443]], "relaxed_in": "r²SCAN", "starting_structure": "a calculated one from the Open Quantum Materials Database"}, "ground_state": {"method": "r²SCAN", "program": "dft", "energy_above_hull_meV_per_atom": 44, "magnetic_order": "ferromagnetic", "kind_of_order_is_decided_in_this_method": false}, "notes_on_the_results": {"notes": ["The free electrons' plasma energy is 3.67 eV (4.2 across c and 2.4 along c). The plasmon is given for light polarised across c, where the crystal conducts best. That polarisation's ε₁ first rises through zero at 0.82 eV, but with an ε₂ of 32 that is too damped to count as a plasmon. The lowest zero that is sharp, or has little loss, is the plasmon at 15.74 eV.", "Up to 8 eV, the mean ε₂ of the transitions between bands has a local peak of 21 at 2.2 eV. For light polarised across c, the ε₂ of the transitions between bands is already over 1 at 0.3 eV, the lowest energy that is looked at, so no onset is given. A clear window, in which it stays under 1 just above the plasmon, is looked for only where the plasmon lies under 5 eV.", "At 633 nm, depending on the polarisation, it reflects 46% across c and 40% along c, a contrast of 6 points.", "Between 0.5 and 5 eV, a small sphere of it in water absorbs with its most prominent peak at 1.76 eV, where its cross-section for each volume is 11 μm² per μm³ and ε is 2.6 + 14i. By 5 eV that cross-section has risen further, to 49. The sphere's plasmon needs ε₁ near −3.5 and a small ε₂.", "From 3.70 eV to 5.85 eV, ε₁ is negative for one polarisation and positive for another, and that is the widest of several such stretches. But to count as hyperbolic it has to be larger in size than ε₂ in both, and no such range is 0.05 eV wide. Within that stretch it comes nearest at 5.20 eV, where ε is −3.4 + 8.2i across c and 3.5 + 10i along c.", "The remaining notes are on the crystal's structure and ground state.", "The magnetic order is undecided, since a rougher run with opposed spins, which are slight within the atomic spheres, ended near or below parallel spins and wasn't followed up. DFT often gives a metal weak moments that the real one lacks, so this one's may not be real."]}, "run_times": {"this_property": ["r²SCAN single point with independent-particle optics (8 atoms, 900 k-points, 108 bands, k·p interpolation between the k-points, spin-polarised): 3.3 min on 4 vCPUs (AMD EPYC)."]}}